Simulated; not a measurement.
{"formula": "NiZn4", "space_group": "I4/m", "property": "surface energy and work function", "of": {"face": "(1 2 1)", "termination": "NiZn4, with NiZn4 at 2.15 Å beneath it as cut"}, "method": {"name": "r²SCAN on a slab", "program": "dft", "known_error": "In our r²SCAN tests, work functions were 0.2 eV too low on average and up to 0.7 (37 faces of 16 crystals), and five elements' mean surface energies within 21% of measurement; compounds' are untested."}, "notes": ["The slab has no spin, so any moment that Ni would take up at the face is left out.", "The surface stress is rough: in our test on one face of a metal, it went from 0.8 to 1.9 N/m with the mesh and the thickness.", "The cut breaks 30.1 Zn–Zn (2.58 to 2.73 Å) and 20.1 Ni–Zn (2.60 to 2.65 Å) bonds per nm², for the two new faces together.", "The slab is bare and stoichiometric. A learned potential (PET-OMat) chose its cut and starting positions, from which r²SCAN relaxed it. A reconstruction may have been missed, and no other thickness was tried."], "structure": {"cell": {"a": 5.907, "c": 3.68}, "sites": [["Ni", "2a", 0, 0, 0], ["Zn", "8h", 0.2072, 0.3971, 0]], "relaxed_in": "r²SCAN", "starting_structure": "a calculated one from the Alexandria database", "slab": {"atoms": 30, "thickness_A": 12.9, "surface_cell": {"a": 4.56, "b": 6.92, "gamma": 71.2}}}, "values": {"surface_energy_J_per_m2": 1.05, "work_function_eV": 4.67, "tensile_surface_stress_averaged_over_directions_N_per_m": 3.4, "outer_atoms_move_out_from_slab_middle_A": {"Zn": 0.15, "Ni": -0.16}}, "ground_state": {"method": "r²SCAN", "program": "dft", "energy_above_hull_meV_per_atom": 49, "magnetic_order": "none"}, "run_times": {"this_property": ["The learned potential PET-OMat, first guess at the structure, which DFT may not use (5 atoms): 12 s on 4 vCPUs (AMD EPYC).", "The learned potential PET-OMat, screening and relaxations of candidate slabs, 3 runs (at most 112 atoms): from 30 s (1 face) to 1.9 min (15 faces) on 16 vCPUs (Intel Xeon), summing to 3.0 min.", "r²SCAN relaxation in a fixed cell, 3 runs (cell with vacuum): from 14 s (20 atoms, 100 k-points, 5 steps) to 52 s (25 atoms, 64 k-points, 4 steps) on 16 vCPUs, summing to 96 s.", "r²SCAN single point, 5 runs: from 60 s (5 atoms, 3,600 k-points) to 3.7 min (30 atoms, 96 k-points, cell with vacuum) on 4 vCPUs (Intel Xeon), summing to 9.5 min.", "r²SCAN single point (25 atoms, 144 k-points, cell with vacuum): 31 s on 16 vCPUs (AMD EPYC).", "Together these used 2.0 vCPU-hours.", "These runs were for 3 cuts of its faces together."]}}